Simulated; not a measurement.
{"formula": "LaIrAl", "space_group": "Pbcm", "property": "orbital make-up of the electronic states", "method": {"name": "r²SCAN, with Löwdin's projections of the states", "program": "our DFT code", "known_error": "In our tests on 61 crystals, our DFT code and VASP agreed within 0.05 eV on a centre and 1 point on a share nine times in ten, but another choice of orbitals often changes a share by 10 to 60% of itself, and typically moves a centre by 0.1 eV, or by 0.3 for an early metal's d and 0.7 for a metal's p."}, "notes": ["Our DFT code projects the states on free atoms' orbitals, made orthogonal by Löwdin's method, and our own script averages over energy, so counts and shares are approximate.", "A shell's centre is the mean energy of the middle 80% of its filled states, over all its element's atoms, and its marks are the means around their 10% and 90% points. Its count includes its share of the bonds, so a formally empty shell has one too.", "Energies are from the Fermi level, and states are counted down to −12 eV, or −17 for La 5d and Al 3p. A shell may have gaps between its marks, so its centre is a mean and needn't be a level. Weight in a distant band can pull a mark far out, and the centre too.", "Densities of states are of both spins, and are converged to about 5%, except beside narrow peaks and in dips. Those at the Fermi level are averaged over about 0.1 eV, so beside a steep edge they take in its tail.", "The rest of the states lies in shells that aren't named, such as most elements' outer s, or in no orbital, as between the atoms. Most metals' empty p shells aren't projected on, so their neighbours' counts and shares take in part of that weight.", "The d shell of La is wide enough to take in part of the neighbours' states, so its weight in the filled states and at the Fermi level can be too high.", "The f shell of La is empty in the free atom, so its count is mixed in from other states, and its weight in the filled states and at the Fermi level depends much on the projection.", "These states are calculated without spin–orbit coupling, which would split Ir 5d."], "values": {"filled_shells": {"La 5d": {"electrons_per_atom": 2.2, "centre_eV": -2.51, "lower_mark_eV": -5.6, "upper_mark_eV": -0.4}, "La 4f": {"electrons_per_atom": 0.2, "centre_eV": -1.94, "lower_mark_eV": -3.9, "upper_mark_eV": -0.4}, "Ir 5d": {"electrons_per_atom": 8.1, "centre_eV": -2.69, "lower_mark_eV": -4.2, "upper_mark_eV": -1.4}, "Al 3p": {"electrons_per_atom": 2.1, "centre_eV": -3.18, "lower_mark_eV": -6.5, "upper_mark_eV": -0.5}}, "states_at_the_fermi_level_per_eV_per_atom": 0.45, "mean_states_per_eV_per_atom_in_ranges_from_the_fermi_level": {"−1.5 to 0 eV": 0.53, "−0.3 to 0 eV": 0.51, "0 to 0.3 eV": 0.5, "0 to 1.5 eV": 0.64}, "shares_at_the_fermi_level_percent": {"La 5d": 38, "Al 3p": 24, "Ir 5d": 17, "La 4f": 5, "the rest": 17}, "states_at_the_fermi_level_per_eV_per_atom_of_its_element": {"La 5d": 0.51, "La 4f": 0.062, "Ir 5d": 0.23, "Al 3p": 0.32}}, "structure": {"cell": {"a": 5.873, "b": 7.734, "c": 5.689}, "sites": [["La", "4d", 0.1462, 0.0911, 0.25], ["Ir", "4d", 0.3454, 0.4771, 0.25], ["Al", "4c", 0.5859, 0.25, 0]], "relaxed_in": "r²SCAN", "starting_structure": "a calculated one from the Open Quantum Materials Database"}, "ground_state": {"method": "r²SCAN", "program": "our DFT code", "energy_above_hull_meV_per_atom": 0, "magnetic_order": "none"}, "notes_on_the_results": {"notes": ["Within 1.5 eV of the Fermi level the density of states, per eV and atom and averaged over about 0.1 eV, is highest (1.08) at +1.25 eV. Within 1.5 eV of the Fermi level it is lowest (0.35) at −0.70 eV."]}, "run_times": {"this_property": ["Our DFT code, r²SCAN single point with density of states (12 atoms, 180 k-points, 1,188-point k-mesh for the density of states): 44 s on 16 vCPUs (Intel Xeon)."]}}